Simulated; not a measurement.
{"formula": "GaTe", "space_group": "P6_3/mmc", "property": "Bader charges", "method": {"name": "r²SCAN+rVV10, with Bader's analysis of the density", "program": "our DFT code", "known_error": "In our tests on over 100 crystals, our DFT code's and VASP's mean charges of an element differed by 0.01 e in the median, and by about 0.3 e at most, in perchlorates, where our DFT code's match a calculation with all the electrons."}, "notes": ["A Bader charge is not an oxidation state: in a salt it's usually smaller, and in an alloy it also counts how the atoms share the space.", "Our own script averages the atoms' charges, and gives any maximum of the density on a bond between two like atoms of a non-metal or metalloid to those atoms.", "The values leave out spin–orbit coupling.", "The remaining notes are on the crystal's structure and ground state.", "Without spin–orbit coupling, a narrow gap in r²SCAN+rVV10 of a compound of Sb, Te, Hg or Tl can be too wide as well as too narrow."], "values": {"mean_charges_e": {"Ga": 0.49, "Te": -0.49}, "mean_basin_volumes_Å3": {"Ga": 20.0, "Te": 40.9}}, "structure": {"cell": {"a": 4.068, "c": 16.987}, "sites": [["Ga", "4f", "1/3", "2/3", 0.1786], ["Te", "4f", "1/3", "2/3", 0.6044]], "relaxed_in": "r²SCAN+rVV10", "starting_structure": "a calculated one from the Materials Project"}, "ground_state": {"method": "r²SCAN+rVV10", "program": "our DFT code", "energy_above_hull_meV_per_atom": 0, "magnetic_order": "none"}, "run_times": {"this_property": ["Our DFT code, r²SCAN+rVV10 single point with Bader charges (8 atoms, 243 k-points): 11 s on 4 vCPUs (AMD EPYC)."]}}